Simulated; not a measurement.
{"formula": "ZrCoBi", "space_group": "F-43m", "property": "Raman spectrum", "method": {"name": "harmonic modes at Γ, from force constants, Born charges and Raman tensors by perturbation theory in r²SCAN, with Placzek's formula for a powder's areas at 532 nm and 300 K, off resonance", "program": "The DFT code, with our own scripts for the modes, their symmetries and their areas", "known_error": "In our tests on 40 insulators, half of 110 measured Raman lines were met within 1.4%, and nine in ten within 7%; the line of largest area was the one that is measured strongest in 8 of 10 crystals (whose spectra we took from memory), and no efficiency was set against a measured one."}, "notes": ["Strongest means of largest area. Widths aren't calculated, and a narrow line may stand taller.", "Only a few kinds of bond are examined in naming a mode's motion, so it may also stretch others.", "The vibrations are calculated without spin–orbit coupling, which can shift them with such heavy atoms."], "caution": "Some of these results are doubtful; see the notes after them.", "structure": {"cell": {"a": 6.184}, "sites": [["Zr", "4a", 0, 0, 0], ["Co", "4c", 0.25, 0.25, 0.25], ["Bi", "4b", 0.5, 0.5, 0.5]], "relaxed_in": "r²SCAN", "starting_structure": "a calculated one from the Materials Project"}, "values": {"lines_allowed_by_symmetry": 2, "strongest_line_cm-1": 218, "strongest_line_percent_of_area": 92, "strongest_line_efficiency_1e-9_per_cm_per_sr": 9500, "total_efficiency_1e-9_per_cm_per_sr": 10000, "lines": [{"frequency_cm-1": 177, "symmetry": "T2", "area_percent_of_strongest": 9, "kinetic_energy_and_motion": "Zr 46%, Bi 41%"}, {"frequency_cm-1": 218, "symmetry": "T2", "area_percent_of_strongest": 100, "kinetic_energy_and_motion": "Co 71%, Zr 28%; stretches Co–Bi"}], "optical_modes_by_where_symmetry_allows_them": {"Raman and infrared": "2T2"}, "mean_electronic_permittivity": 18.64}, "ground_state": {"method": "r²SCAN", "program": "dft", "energy_above_hull_meV_per_atom": 0, "magnetic_order": "none"}, "notes_on_the_results": {"notes": ["With a least direct gap of only 1.88 eV in r²SCAN, the Raman strengths are rough, and in our test a gap of 1.2 eV gave ZnO the wrong strongest line. They grow fast as a gap narrows, so any error in the gap shows in them, and a laser of 2.33 eV that is near the real gap, or above it, gives other strengths, by resonance.", "Polar modes are given at their transverse frequencies, with only the Raman area that is scattered within about 15 cm⁻¹ of those. Their longitudinal and oblique waves scatter at other frequencies, up to 267 cm⁻¹, and are left out of the lines, the total and the shares.", "A separate calculation of its harmonic spectrum, by frozen waves, found no imaginary mode at its own wavevectors.", "The remaining notes are on the crystal's structure and ground state.", "Spin–orbit coupling narrows the gap in r²SCAN little, if at all. In our tests on such compounds of Pb, Bi or Po, that gap was typically 20 to 30% narrower than HSE06's, which may itself be too wide."]}, "run_times": {"this_property": ["r²SCAN DFPT Γ-point phonons, permittivity and Born charges with their ground state (3 atoms, 6×6×6 k-mesh, further k-points of its own for the field's response): 10 s on 4 vCPUs (AMD EPYC).", "r²SCAN DFPT Raman tensors and χ⁽²⁾ with their ground state (3 atoms, 6×6×6 k-mesh, further k-points of its own for the field's response): 28 s on 16 vCPUs (Intel Xeon).", "Together these used 8.1 vCPU-minutes."]}}